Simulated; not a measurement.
{"formula": "Ti3Zn4Ga2", "space_group": "C2/m", "property": "relaxed structure and formation energy", "method": {"name": "r²SCAN", "program": "dft", "known_error": "On alloys and other crystals with few anions or none in our tests, it missed measured formation enthalpies by 0.05 eV per atom and volumes by 1.5% on average. Its competing phases and elements may have used any of our builds. Put on one zero, their energies agreed within 0.13 meV per atom in nine of ten, but about one magnetic run in fifty ended in another state."}, "notes": ["A learned potential took the relaxation's first steps, and DFT finished it. No distortion of lower symmetry was looked for, except any that an order of spins or orbitals brings, so the crystal may be unstable against one.", "The hull is built from a list of measured and predicted phases of these elements, in the same method. Most of those were relaxed by a learned potential and then loosely by DFT, which in a few left the potential's cell as it was.", "In our tests the cohesive energies of 22 transition metals missed by 0.4 eV per atom on average, and a compound carries its elements' errors in proportion.", "The states at the Fermi level are averaged over about 0.1 eV.", "A label such as Ti1 counts that element's sites, in the structure's order.", "The formation energy is relative to ω-Ti (lower in r²SCAN than its usual form), hcp Zn and α-Ga.", "Our list of phases has no other structure of this formula, so none was compared."], "structure": {"cell": {"a": 9.363, "b": 4.202, "c": 7.85, "beta": 119.09}, "sites": [["Ti", "2a", 0, 0, 0], ["Ti", "4i", 0.3321, 0, 0.3341], ["Zn", "4i", 0.0521, 0, 0.3874], ["Zn", "4i", 0.2764, 0, 0.9459], ["Ga", "4i", 0.39, 0, 0.7241]], "relaxed_in": "r²SCAN", "before_relaxation": {"source": "a calculated one from the Alexandria database", "space_group": "C2/m", "cell": {"a": 9.441, "b": 4.252, "c": 7.935, "beta": 119.5}, "sites": [["Ti", "2a", 0, 0, 0], ["Ti", "4i", 0.3321, 0, 0.3342], ["Zn", "4i", 0.0528, 0, 0.3881], ["Zn", "4i", 0.2766, 0, 0.946], ["Ga", "4i", 0.3901, 0, 0.7242]]}}, "values": {"formation_energy_eV_per_atom": -0.348, "energy_above_hull_meV_per_atom": 34, "cohesive_energy_eV_per_atom": 3.19, "band_gap_eV": 0.0, "states_at_fermi_level_per_eV_per_atom": 0.47, "unenhanced_sommerfeld_coefficient_mJ_per_K2_per_mol_of_atoms": 1.11, "density_g_per_cm3": 6.7, "volume_Å3_per_atom": 14.99, "magnetic_order": "none", "dimensions_of_bonding": 3, "is_polar": false, "nearest_neighbours_Å": {"Zn–Zn": 2.4, "Zn–Ga": 2.44, "Ti–Zn": 2.82}, "neighbours": {"Ti1": "8 Zn (2 at 2.82, 2 at 2.84 and 4 at 2.85 Å), 4 Ga at 2.83 Å and 2 Ti at 2.94 Å", "Ti2": "8 Zn (3 at 2.83, 2 at 2.84 and 3 at 2.85 Å), 4 Ga (2 at 2.83, 1 at 2.84 and 1 at 2.85 Å) and 2 Ti at 2.94 and 2.95 Å", "Zn1": "2 Zn at 2.40 and 2.91 Å, 3 Ga (2 at 2.44 and 1 at 2.98 Å) and 6 Ti (2 at 2.83, 3 at 2.84 and 1 at 2.85 Å)", "Zn2": "3 Zn (2 at 2.41 and 1 at 2.91 Å), 2 Ga at 2.44 and 2.93 Å and 6 Ti (1 at 2.82, 1 at 2.83 and 4 at 2.85 Å)", "Ga": "5 Zn (3 at 2.44, 1 at 2.93 and 1 at 2.98 Å) and 6 Ti (4 at 2.83, 1 at 2.84 and 1 at 2.85 Å)"}, "shortest_distances_of_other_pairs_Å": {"Ga–Ga": 3.78}, "lowest_mixture_of_other_formulas": [{"formula": "TiZn2Ga", "space_group": "P4/mmm", "share_of_atoms": 0.622, "formation_energy_eV_per_atom": -0.374, "structure_is_by_analogy": true}, {"formula": "TiZn2", "space_group": "P6_3/mmc", "share_of_atoms": 0.2, "formation_energy_eV_per_atom": -0.29, "structure_is_from": "the Materials Project"}, {"formula": "Ti5Ga3", "space_group": "I4/mcm", "share_of_atoms": 0.178, "formation_energy_eV_per_atom": -0.507, "structure_is_from": "the Materials Project"}], "energy_above_that_mixture_meV_per_atom": 34}, "notes_on_the_results": {"notes": ["No lower state came from starting with parallel or opposed spins."]}, "run_times": {"relaxation_and_ground_state": ["The learned potential PET-MAD, first guess at the structure, which DFT may not use (9 atoms): 11 s on 4 vCPUs (Intel Xeon).", "r²SCAN single point, 8 runs (9 atoms): from 14 s (240 k-points, light settings) to 55 s (240 k-points, spin-polarised, light settings) on 4 vCPUs (Intel Xeon), summing to 3.9 min.", "r²SCAN single point, 4 runs: from 12 s to 38 s (both of those: 18 atoms, 120 k-points, spin-polarised, light settings) on 16 vCPUs (Intel Xeon), summing to 82 s.", "r²SCAN relaxation (9 atoms, 288 k-points, 5 steps): 10 s on 16 vCPUs (Intel Xeon).", "r²SCAN single point with band energies (9 atoms, 375 k-points, bands at 477 k-points): 22 s on 16 vCPUs (Intel Xeon).", "Together these used 47 vCPU-minutes."]}}